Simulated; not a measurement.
{"formula": "Ba2InIrO6", "space_group": "Fm-3m", "property": "Bader charges", "method": {"name": "r²SCAN, with Bader's analysis of the density", "program": "our DFT code", "known_error": "In our tests on over 100 crystals, our DFT code's and VASP's mean charges of an element differed by 0.01 e in the median, and by about 0.3 e at most, in perchlorates, where our DFT code's match a calculation with all the electrons."}, "notes": ["A Bader charge is not an oxidation state: in a salt it's usually smaller, and in an alloy it also counts how the atoms share the space.", "Our own script averages the atoms' charges, and gives any maximum of the density on a bond between two like atoms of a non-metal or metalloid to those atoms.", "Electrons between the atoms, as in an electride, count as an atom's unless the density has a maximum there.", "The values leave out spin–orbit coupling.", "The remaining notes are on the crystal's structure and ground state.", "Without a U, r²SCAN can turn an insulating oxide or halide with moments into a metal.", "The magnetic orders were compared without spin–orbit coupling, which is strong on Ir, and can change which is lowest.", "r²SCAN can give a metal moments that are too large, or that the real one lacks, and can choose the wrong order."], "caution": "The crystal's structure or ground state is in some doubt; see the notes after the results.", "structure": {"cell": {"a": 8.226}, "sites": [["Ba", "8c", 0.25, 0.25, 0.25], ["In", "4a", 0, 0, 0], ["Ir", "4b", 0.5, 0.5, 0.5], ["O", "24e", 0.2601, 0, 0]], "relaxed_in": "r²SCAN", "starting_structure": "a calculated one from the Alexandria database"}, "values": {"mean_charges_e": {"Ba": 1.59, "In": 2.03, "Ir": 2.03, "O": -1.21}, "mean_basin_volumes_Å3": {"Ba": 21.6, "In": 10.7, "Ir": 11.0, "O": 12.4}}, "ground_state": {"method": "r²SCAN", "program": "our DFT code", "energy_above_hull_meV_per_atom": 0, "magnetic_order": "ferromagnetic", "kind_of_order_is_decided_in_this_method": false}, "notes_on_the_results": {"notes": ["The remaining notes are on the crystal's structure and ground state.", "Learned potentials relaxed some other structures of this formula and put them higher, and DFT didn't calculate them, so one may still be lower.", "The magnetic order is undecided, since the lowest states are too close to rank with confidence.", "The Ir ions lie on a symmetry axis and, by a rough count from the net moment, may have their d level partly filled. Uniform strains that split it led to no clearly lower state, but no run started from a Jahn–Teller distortion that alternates from ion to ion. So r²SCAN could have missed a gap that needs such a distortion, or an order of the orbitals or charges.", "Spin–orbit coupling takes the ground state's density of states at the Fermi level from 0.41 to 0.22 per eV per atom.", "By the formula's charges, its Ir has four 5d electrons, and in an octahedron spin–orbit coupling usually leaves such an ion with no moment (J = 0). So the real crystal may well have no moments on Ir, and no order of them. In our tests K₂OsBr₆ and Ba₂YIrO₆ kept their moments even with the coupling, though both are really non-magnetic (Warzanowski et al., doi:10.1103/PhysRevB.108.125120, 2023; and Hammerath et al., arXiv:1707.06027, 2017)."]}, "run_times": {"this_property": ["Our DFT code, r²SCAN single point with Bader charges (10 atoms, 9×9×9 k-mesh, spin-polarised): 23 s on 4 vCPUs (AMD EPYC)."]}}